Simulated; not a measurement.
{"step": "Ru(acac)3* → Ru(CH3C(O)CHC(CH2)O)(acac)2* + H*", "covered_by": "H*, 12 in the cell, or 7.5 a nm²", "abbreviations": {"acac": "acetylacetonate, C5H7O2"}, "face": "Ru(0001)", "about": "Part of a network of reactions for the thermal atomic layer deposition of Ru on itself. The slab was cut from the crystal at rev-vdW-DF2's lattice (a = 2.711, c = 4.276 Å), and is 6.4 Å thick, with its lowest 50% of atoms held. In rev-vdW-DF2's tests of this slab with Cl, CO and an adatom, a finer k-mesh than the energies' moved an energy of adsorption by up to 0.01 eV (0.5%), a wider cell (where the site was the same) by 0.01 eV (0.6%), and more held layers by 0.07 eV (3.3%), where the percentages are of those energies' mean size.", "method": "Plane-wave PAW DFT in our DFT code. rev-vdW-DF2 made the structures and vibrations, from starts that learned potentials proposed, and r²SCAN+rVV10, optB88-vdW and RPBE are single points on those structures. optB88-vdW is close kin to rev-vdW-DF2, so their agreement shows little. RPBE has no dispersion, so it binds large fragments too weakly, to the slab and to each other. A star marks what is adsorbed. Energies are electronic, with no zero-point energy unless they say so. PET-MAD ran with D3 dispersion. The slab is Ru100, with its lowest 50 atoms held, in a cell of 1.59 nm² by 27.5 Å, with a dipole correction. Its k-mesh is 2×2 shifted for structures and 3×3 shifted for energies, which are extrapolated from a Gaussian smearing of 0.2 eV. Each energy had a search for lower electronic states. rev-vdW-DF2's also tested for a magnet, and the other methods have spin only where it found one. In a bond or a structure the slab's atoms are marked (s) and the layer's (l), and z is from the slab's highest atom under the layer alone. Atoms count as bonded within 1.22 times the sum of their covalent radii plus 0.1 Å, and hollows of different stacking aren't told apart. Wavenumbers are with the slab held still, so by the reduced mass the stretch of a bond to one of its atoms is too low, by up to about half where that atom is much the lighter. The layer is held still too, so the stretch of a heavy atom's bond to one of its light atoms can be several times too low. The layer's copies are spectators, and whatever the equation names is added to them. Every structure has that same count, which stay whole on the slab but are arranged anew, and its energy is taken against the layer alone, as its own search arranged it, which needn't be the lowest way. What is added can squeeze the spectators into the rest of a small cell, which can cost more than on a wide face at this coverage. Only a metal atom that is added, bare or in a complex, may bond to spectators, and not if one of its ligands is their like. Any other bond to one counts as another species, and so as another step. Whether such a layer would form, or last at a process's temperature, isn't tested here. Each reactant and product is at its lowest found, in a cell of its own with the whole layer. But Ru(acac)3* was sought by landing the free molecule, so a lower form may lie behind a barrier. A path may pass through such a form, and the values still count from the given one.", "the_layer_alone_in_rev-vdW-DF2": {"copies_by_their_bonds": {"H to 3 Ru": 12}}, "search": "The learned potential PET-MAD began 18 scans and 40 guesses with the bonds half made, tried tops in 64 further arrangements of the spectators, and refined the lowest. DFT tried 3 of its lowest paths, and a lower one may exist. Moves between sites, of the spectators too, are taken to be faster than the step.", "known_errors": ["Against 15 barriers of small molecules on Ru, Rh, Ir and NiAl, derived from measurements (three are those of functionals that match molecular beams, one of them RPBE), the mean absolute error was 0.41 eV (46% of the mean size) in rev-vdW-DF2, 0.50 (55%) in r²SCAN+rVV10, 0.35 (39%) in optB88-vdW and 0.16 (18%) in RPBE. On average rev-vdW-DF2 put the 7 from the gas 0.56 eV (77%) too low, the 5 splittings on the surface 0.29 eV (31%) too low and the 3 recombinations 0.28 eV (22%) too high. In rev-vdW-DF2, 29 differences between them of over 0.2 eV (0.87 on average) were 58% off, and 86% had the right sign. So rev-vdW-DF2 missed our pass mark (0.2 eV and 25%, with differences under 50% off and 85% right in sign). RPBE met it. Trends between faces are barely tested. No measured case had a halogen, a precursor or a large ligand, or was on Mo or a silicide.", "In all 26 whole reactions that were checked against tabulated enthalpies (of metal halides, carbonyls and RuO₄), all four methods put the way from the gaseous precursor to the film too far uphill, by a mean 1.6 to 1.9 eV a molecule (47% to 57% of the mean size). Their spread doesn't show this error, and how it's shared among the steps is unknown.", "That check is of clean faces. Among spectators only two values were checked, water's binding among O on Ru and CO's barrier to burning among O on Rh (with 0.44 of a layer, against the measured 0.5), and the mean absolute error was 0.18 eV (20% of the mean size) in rev-vdW-DF2, 0.33 (37%) in r²SCAN+rVV10, 0.18 (21%) in optB88-vdW and 0.27 (30%) in RPBE. These are too few for a pass.", "A lower arrangement may exist. A fragment that is no step's reactant has seldom had such a start.", "Of 161 random states and tops on covered faces, a search twice as long from another seed found one lower by over 0.1 eV for 29 (18%), by 1.12 eV at most, and only a higher one for 25. It found one for 1 of the 2 that had none.", "In 14 random cases with no spin in the narrower cells, VASP's r²SCAN+rVV10 gave the saddles' heights over their two ends within 0.008 eV of this program's on average (1.0% of their mean size), and 0.04 eV at worst."], "outcome": "The top is a saddle that was converged on DFT's forces, with a negative curvature along its mode. DFT relaxations from its two sides gave the structures before and after it. Those could stop at 0.05 eV/Å, so either may be a shelf and no true minimum.", "top_above_the_reactants_eV": {"covered": {"rev-vdW-DF2": 0.17, "r²SCAN+rVV10": 0.07, "optB88-vdW": 0.28, "RPBE": 0.26, "range": "0.21 eV, 108% of their mean size (0.21 eV without RPBE)"}, "clean": {"rev-vdW-DF2": 0.24, "r²SCAN+rVV10": 0.13, "optB88-vdW": 0.34, "RPBE": 0.28}}, "top_above_the_free_molecule_eV": {"covered": {"rev-vdW-DF2": -2.61, "r²SCAN+rVV10": -3.26, "optB88-vdW": -2.49, "RPBE": 1.81, "range": "5.07 eV, 199% of their mean size (0.77 eV without RPBE)", "signs": "differ, but only by RPBE's"}, "clean": {"rev-vdW-DF2": -3.06, "r²SCAN+rVV10": -3.75, "optB88-vdW": -2.89, "RPBE": 1.29}}, "rise_of_the_top_from_the_clean_face_eV": {"rev-vdW-DF2": 0.45, "r²SCAN+rVV10": 0.49, "optB88-vdW": 0.4, "RPBE": 0.51, "range": "0.11 eV, 24% of their mean size (0.09 eV without RPBE)", "signs": "agree"}, "rates": {"about": "By transition-state theory, at kT/h over the highest in free energy of the top and the two sides, with no tunnelling, diffusion or count of equivalent paths. Where two fragments meet, a constant is per site, and is to be multiplied by both coverages. The adsorbate's atoms vibrate harmonically on a rigid slab, with imaginary modes and those under 50 cm⁻¹ raised to that, which understates the entropy of what is loosely bound. They leave out the layer's own vibrations and the entropy of its arrangements. The products apart have no energy here, so no rise to them is counted.", "°C": [200, 300, 400], "forward": {"rev-vdW-DF2_zero_point_change_to_the_top_eV": -0.14, "rev-vdW-DF2_prefactor_over_the_top_at_300_°C_per_s": "5.6e+12", "log10_rate_constant_per_s": {"rev-vdW-DF2": [12.4, 12.5, 12.6], "r²SCAN+rVV10": [13.0, 13.1, 13.1], "optB88-vdW": [11.2, 11.5, 11.7], "RPBE": [11.4, 11.7, 11.9], "range": [1.8, 1.6, 1.4], "range_without_RPBE": [1.8, 1.6, 1.4]}}, "from_the_gas": {"about": "Of an ideal gas that is trapped at every collision, and then either leaves or takes this step, on 15 sites a nm². It assumes a free way to where the path begins, which may be a ready hole in the layer, so the real chance may be orders of magnitude lower.", "collisions_per_site_and_s_at_10_Pa": [4000.0, 3700.0, 3400.0], "log10_chance_per_collision_if_the_way_in_is_free": {"rev-vdW-DF2": [0.0, 0.0, 0.0], "r²SCAN+rVV10": [0.0, 0.0, 0.0], "optB88-vdW": [0.0, 0.0, 0.0], "RPBE": [-28.1, -25.1, -22.8], "range": [28.1, 25.1, 22.8], "range_without_RPBE": [0.0, 0.0, 0.0]}}}, "in_rev-vdW-DF2": {"apart": {"Ru(acac)3*": "C to 1 Ru (×5); O to 1 Ru (×3)", "H*": "H to 3 Ru"}, "along_the_path": {"before": {"eV_against_the_top_on_the_structures_mesh": -0.06, "parting_C2–H5_Å": 1.18, "bonded": "C to 1 Ru (×6); H to 1 Ru; O to 1 Ru (×3)"}, "top": {"eV_against_the_top_on_the_structures_mesh": 0.0, "parting_C2–H5_Å": 1.43, "bonded": "C to 1 Ru (×6); H to 1 Ru; O to 1 Ru (×3)"}, "after": {"eV_against_the_top_on_the_structures_mesh": -0.42, "parting_C2–H5_Å": 2.29, "bonded": "C to 1 Ru (×5); H to 3 Ru; O to 1 Ru (×3)"}}, "at_the_top": {"bonds_to_the_slab_Å": {"C2–Ru(s)": [2.3], "H5–Ru(s)": [1.76], "C6–Ru(s)": [2.25], "O7–Ru(s)": [2.09], "C8–Ru(s)": [2.19], "C10–Ru(s)": [2.46], "O15–Ru(s)": [2.17], "C34–Ru(s)": [2.18], "O35–Ru(s)": [2.03], "C36–Ru(s)": [2.24]}, "own_bonds_Å": {"C2–C6": 1.45, "Ru1–O7": 2.05, "C6–O7": 1.38, "C6–C8": 1.46, "C8–C10": 1.43, "C10–C11": 1.51, "Ru1–O15": 2.1, "C10–O15": 1.36, "C16–C20": 1.5, "Ru1–O21": 2.0, "C20–O21": 1.28, "C20–C22": 1.41, "C22–C24": 1.4, "C24–C25": 1.51, "Ru1–O29": 2.01, "C24–O29": 1.29, "C30–C34": 1.52, "Ru1–O35": 2.07, "C34–O35": 1.41, "C34–C36": 1.5, "C36–C38": 1.45, "C38–C39": 1.5, "Ru1–O43": 2.04, "C38–O43": 1.27}, "bader_charge_e": -1.08, "bader_charges_e": {"Ru1": 1.46, "C2": -0.09, "C6": 0.47, "O7": -1.02, "C8": -0.1, "C10": 0.51, "C11": 0.01, "O15": -1.04, "C16": 0.02, "C20": 0.74, "O21": -1.06, "C22": -0.06, "C24": 0.71, "C25": 0.02, "O29": -1.07, "C30": 0.03, "C34": 0.37, "O35": -0.99, "C36": -0.18, "C38": 0.79, "C39": 0.01, "O43": -1.07}, "work_function_eV": {"the_layer_alone": 5.31, "with_it": 3.87}, "wavenumbers_cm-1": "757i 29 51 58 63 73 80 83 91 96 103 115 130 167 172 180 190 206 211 215 237 238 241 246 252 258 267 275 282 295 314 327 343 358 375 384 412 426 432 436 450 471 480 517 534 539 549 583 596 601 610 644 669 675 679 765 792 793 827 846 858 889 925 928 938 949 978 983 991 1001 1002 1010 1015 1017 1021 1044 1061 1061 1107 1137 1164 1184 1223 1248 1263 1272 1290 1339 1340 1346 1347 1349 1393 1395 1399 1405 1414 1418 1419 1419 1421 1422 1426 1443 1447 1478 1505 1521 1584 2709 2900 2913 2934 2947 2951 2961 2989 2998 2999 3000 3005 3021 3022 3026 3048 3048 3049 3082 3110", "to_the_nearest_spectators_Å": ["H14–H(l) 2.32", "H37–H(l) 2.40", "H31–H(l) 2.57"], "structure_Å": "Ru1 0.00 0.00 2.94; C2 4.07 -0.35 2.39; H3 3.94 -1.32 2.87; H4 4.80 0.30 2.87; H5 4.92 -0.85 1.36; C6 2.82 0.29 2.01; O7 1.72 -0.53 1.96; C8 2.65 1.73 2.16; H9 3.51 2.25 2.60; C10 1.43 2.47 2.21; C11 1.43 3.79 2.93; H12 2.39 4.31 2.86; H13 1.20 3.58 3.99; H14 0.62 4.45 2.56; O15 0.19 1.92 2.13; C16 -2.69 1.86 5.71; H17 -3.39 1.03 5.84; H18 -3.14 2.55 4.98; H19 -2.55 2.38 6.67; C20 -1.39 1.34 5.16; O21 -1.51 0.64 4.09; C22 -0.17 1.63 5.81; H23 -0.23 2.20 6.73; C24 1.10 1.20 5.40; C25 2.31 1.50 6.25; H26 2.80 0.55 6.52; H27 2.06 2.05 7.16; H28 3.03 2.08 5.66; O29 1.36 0.55 4.32; C30 -3.15 -2.09 3.14; H31 -3.98 -1.39 3.00; H32 -2.65 -1.85 4.10; H33 -3.56 -3.11 3.20; C34 -2.15 -1.98 2.01; O35 -1.67 -0.66 1.92; C36 -1.05 -3.00 2.01; H37 -1.47 -4.04 2.04; C38 -0.03 -2.93 3.05; C39 0.69 -4.18 3.48; H40 1.78 -3.99 3.52; H41 0.50 -5.02 2.81; H42 0.36 -4.44 4.50; O43 0.22 -1.88 3.70; Ru(s) 3.91 -0.18 0.10; Ru(s) 1.18 -0.25 -0.04; Ru(s) 2.53 2.21 0.02; Ru(s) -0.17 2.17 0.01; Ru(s) -2.87 -2.48 0.01; Ru(s) -1.54 -0.20 -0.05; Ru(s) -0.16 -2.63 -0.01; H(l) 1.18 6.12 1.04; H(l) -2.90 -5.69 1.05; H(l) -5.60 -0.96 1.04"}}, "notes": ["In RPBE the reactant lies above the free molecule at this structure, so barriers and rates from that state mean little there."], "doubts": ["The barrier to getting through the layer from the gas has no estimate here, and may be what limits this step."], "run_times": ["a search for a fragment's layers with the learned potential PET-MAD (138 atoms): 2,236 s on 16 vCPUs (AMD EPYC).", "anneals by molecular dynamics, and relaxations with a learned potential, and not DFT (112 atoms): 96 s on one shared H100.", "relaxations with a learned potential, and not DFT (112 atoms): 1 s on one shared H100.", "rev-vdW-DF2 relaxation of a slab in our DFT code, 4 runs (112 atoms): 59 to 76 s each on 16 vCPUs (AMD EPYC).", "rev-vdW-DF2 single point on a slab in our DFT code, with a search for lower electronic states, 3 runs (112 atoms): 43 to 752 s each on 16 vCPUs (AMD EPYC).", "a search for a fragment's poses with the learned potential PET-MAD (143 atoms): 813 s on 16 vCPUs (AMD EPYC).", "a search for a step's saddles with the learned potential PET-MAD, 2 runs (143 to 155 atoms): 2,492 to 3,172 s each on 16 vCPUs (AMD EPYC, Intel Xeon).", "a search for a fragment's poses among spectators with the learned potential PET-MAD (155 atoms): 1,018 s on 16 vCPUs (Intel Xeon).", "rev-vdW-DF2 search for a saddle and its ends in our DFT code, with the learned potential PET-MAD choosing the steps (155 atoms): 11,624 s on 16 vCPUs (Intel Xeon).", "r²SCAN+rVV10 single point on a slab in our DFT code, with a search for lower electronic states, 2 runs (112 to 155 atoms): 320 to 783 s each on 16 vCPUs (AMD EPYC).", "optB88-vdW single point on a slab in our DFT code, with a search for lower electronic states, 2 runs (112 to 155 atoms): 93 to 266 s each on 16 vCPUs (AMD EPYC, Intel Xeon).", "RPBE single point on a slab in our DFT code, with a search for lower electronic states, 2 runs (112 to 155 atoms): 63 to 164 s each on 16 vCPUs (AMD EPYC).", "rev-vdW-DF2 single point on a slab in our DFT code, with a search for lower electronic states (155 atoms): 797 s on 32 vCPUs (Intel Xeon).", "a run of our DFT code that needed more memory, 8 runs (155 atoms): 757 to 7,216 s each on 16 vCPUs (AMD EPYC, Intel Xeon).", "rev-vdW-DF2 force constants of an adsorbate by finite differences in our DFT code, 8 runs (155 atoms): 1,543 to 5,206 s each on 32 vCPUs (AMD EPYC, Intel Xeon)."]}